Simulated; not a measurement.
{"fragment": "cyclo[C(C)CCHCHCHCH]", "formula": "C7H4", "face": "Ru(10-15)", "about": "Part of a network of reactions for the thermal atomic layer deposition of Ru on itself. The slab was cut from the crystal at rev-vdW-DF2's lattice (a = 2.711, c = 4.276 Å), and is 7.2 Å thick, with its lowest 50% of atoms held. It has narrow (0001) terraces, between steps of both close-packed sorts. In rev-vdW-DF2's tests of this slab with Cl, CO and an adatom, a finer k-mesh than the energies' moved an energy of adsorption by up to 0.01 eV (0.6%), a wider cell (where the site was the same) by 0.01 eV (0.6%), and more held layers by 0.13 eV (7.0%), where the percentages are of those energies' mean size.", "method": "Plane-wave PAW DFT. rev-vdW-DF2 made the structures and vibrations, from starts that learned potentials proposed, and r²SCAN+rVV10, optB88-vdW and RPBE are single points on those structures. optB88-vdW is close kin to rev-vdW-DF2, so their agreement shows little, and RPBE has no dispersion, so it binds large fragments too weakly. A star marks what is adsorbed. Each fragment is alone in its cell on a clean face, where a film that grows is crowded and rough. Energies are electronic, with no zero-point energy unless they say so. The slab is Ru80, with its lowest 40 atoms held, in a cell of 1.35 nm² by 25 Å, with a dipole correction. Its k-mesh is 2×2 shifted for structures and 3×3 for energies, which are extrapolated from a Gaussian smearing of 0.2 eV. Each energy had a search for lower electronic states. rev-vdW-DF2's also tested for a magnet, and the other methods have spin only where it found one. Free molecules and solids were relaxed in rev-vdW-DF2 too, in cells and meshes of their own, and each method has one cutoff for them and the slab. Atoms count as bonded within 1.22 times the sum of their covalent radii plus 0.1 Å, and hollows of different stacking aren't told apart. Wavenumbers are with the slab held still, so by the reduced mass the stretch of a bond to one of its atoms is too low, by up to about half where that atom is much the lighter.", "search": "The learned potential PET-MAD relaxed 112 starts, which were made by docking it at random sites. It then tried 96 changes to the lowest. Another learned potential relaxed 144 more starts. DFT relaxed 3 of the proposed structures.", "known_errors": ["Against 9 binding energies of H, O and small molecules on Ru, Rh and Ir, derived from measurements, the mean absolute error was 0.33 eV (29% of the mean size) in rev-vdW-DF2, 0.49 (43%) in r²SCAN+rVV10, 0.33 (29%) in optB88-vdW and 0.29 (25%) in RPBE. In rev-vdW-DF2, all of them were too strong. RPBE's error is mostly that of NH₃ and two alkanes, which it binds too weakly or not at all. In rev-vdW-DF2, 7 differences between them of over 0.2 eV (0.61 on average) were 25% off, and 100% had the right sign. So rev-vdW-DF2 missed our pass mark (0.2 eV and 25%, with differences under 50% off and 85% right in sign). Trends between faces are barely tested. No measured case had a halogen, a precursor or a large ligand, or was on Mo or a compound.", "A random 75 early fragments were searched again, about three times as hard and from another seed. In rev-vdW-DF2 that found a state over 0.1 eV lower (3% of a mean formation energy) in 6 of them, by at most 0.8 eV. The larger ones among them had had about 50 to 65 starts on PET-MAD, where later ones have 112."], "first_starts_that_became_something_else_on_PET-MAD": {"cyclo[C(C)CCHCCHCH]* + H*": 5, "cyclo[CCCCCHCHCH]* + H*": 1, "cyclo[CCCH(C)CHCHCH]*": 1, "[C]1[C]2[CH][CH][CH][CH][C]12*": 1, "others": 2}, "formation_energy_eV": {"reaction": "7 CH4(g) → cyclo[C(C)CCHCHCHCH]* + 12 H2(g)", "rev-vdW-DF2": 5.57, "r²SCAN+rVV10": 6.28, "optB88-vdW": 5.83, "RPBE": 8.3, "range": "2.73 eV, 42% of their mean size (0.71 eV without RPBE)", "signs": "agree"}, "in_rev-vdW-DF2": {"bonded": "C to 3 Ru; C to 1 Ru (×5); C to 2 Ru", "bonds_to_the_slab_Å": {"C1–Ru(s)": [1.98, 2.05, 2.09], "C2–Ru(s)": [2.26], "C3–Ru(s)": [2.05, 2.35], "C4–Ru(s)": [2.43], "C6–Ru(s)": [2.15], "C8–Ru(s)": [2.38], "C10–Ru(s)": [2.12]}, "own_bonds_Å": {"C1–C2": 1.46, "C2–C3": 1.48, "C3–C4": 1.45, "C4–C6": 1.45, "C6–C8": 1.44, "C2–C10": 1.46, "C8–C10": 1.44}, "bader_charge_e": -1.12, "bader_charges_e": {"C1": -0.51, "C2": -0.08, "C3": -0.27, "C4": -0.13, "C6": -0.13, "C8": -0.1, "C10": -0.13}, "work_function_eV": {"clean": 4.87, "with_it": 4.42}, "d_band_centre_of_the_bonded_atoms_when_clean_eV": -1.47, "largest_move_of_a_slab_atom_Å": 0.2, "wavenumbers_cm-1": "119 210 256 261 299 373 449 468 505 532 594 597 623 707 762 771 810 851 921 940 988 1096 1111 1181 1214 1294 1320 1367 1397 3007 3019 3030 3092", "poses_and_their_eV_above_it_on_the_structures_mesh": [["C to 3 Ru; C to 1 Ru (×5); C to 2 Ru", 0.0], ["C to 3 Ru; C to 1 Ru (×5); C to 2 Ru", 0.63], ["C to 3 Ru; C to 2 Ru", 0.69]], "structure_Å": "C1 0.00 0.00 -0.01; C2 0.39 1.19 0.74; C3 -0.38 2.41 0.47; C4 0.13 3.68 0.96; H5 -0.58 4.49 1.14; C6 1.38 3.75 1.71; H7 1.53 4.60 2.38; C8 2.09 2.53 1.98; H9 2.91 2.56 2.70; C10 1.57 1.25 1.60; H11 1.86 0.35 2.16; Ru(s) 0.37 1.40 -1.51; Ru(s) 0.65 -1.34 -1.41; Ru(s) -1.85 -0.25 -0.66; Ru(s) -2.08 2.45 -0.68; Ru(s) 0.05 4.07 -1.43; Ru(s) 2.42 4.31 -0.09; Ru(s) 2.79 1.61 -0.10"}, "run_times": ["a search for a fragment's poses with the learned potential PET-MAD (91 atoms): 676 s on 16 vCPUs (AMD EPYC).", "relaxations with a learned potential, and not DFT (91 atoms): 22 s on one shared H100.", "rev-vdW-DF2 relaxation of a slab, 4 runs (80 to 91 atoms): 45 to 323 s each on 16 vCPUs (AMD EPYC, Intel Xeon).", "rev-vdW-DF2 single point on a slab, with a search for lower electronic states, 3 runs (80 to 91 atoms): 31 to 1,407 s each on 16 vCPUs (AMD EPYC, Intel Xeon).", "r²SCAN+rVV10 single point on a slab, with a search for lower electronic states, 2 runs (80 to 91 atoms): 170 to 369 s each on 16 vCPUs (AMD EPYC, Intel Xeon).", "optB88-vdW single point on a slab, with a search for lower electronic states, 2 runs (80 to 91 atoms): 45 to 129 s each on 16 vCPUs (AMD EPYC, Intel Xeon).", "RPBE single point on a slab, with a search for lower electronic states, 2 runs (80 to 91 atoms): 39 to 99 s each on 16 vCPUs (AMD EPYC, Intel Xeon).", "rev-vdW-DF2 force constants of an adsorbate by finite differences in the DFT code, 2 runs (91 atoms): 902 to 1,335 s each on 16 vCPUs (AMD EPYC, Intel Xeon)."]}